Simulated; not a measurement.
{"formula": "Fe2Pt9Au", "space_group": "P4/mmm", "property": "magnetocrystalline anisotropy and orbital moments", "method": {"name": "r²SCAN with spin–orbit coupling, in the projected form, by second variation, summed by tetrahedra", "program": "dft", "known_error": "On 20 ferromagnetic metals in our tests, given their measured structures and orders, it had the measured easy direction for 16 and the anisotropy constant within a factor of two for 10, but another order can reverse its sign. r²SCAN has no unique form for spins that can tilt. On 60 random magnets with small cells, in the DFT code but with smearing, older PAW data and coarser k-meshes, the spin–orbit part in its multicollinear form, which we trust less, differed from the projected form's by a median of 21%, and had the other sign for 6. In the projected form, second variation came within 10% of self-consistent runs for 56 of the 58 of those that had both."}, "notes": ["With so heavy an element, second variation can be a third off a self-consistent result.", "The anisotropy is for 0 K, and includes the dipolar energy. We haven't tested the orbital moments against measurements.", "An element's sites are numbered as they come in the structure.", "The remaining notes are on the crystal's structure and ground state.", "r²SCAN puts the magnetic metals Cr, Fe and Co too low in energy beside many of their compounds, so one that has been made can seem unstable, most of all where that element is among its competing phases.", "r²SCAN can give a metal moments that are too large, or that the real one lacks, and can choose the wrong order."], "structure": {"cell": {"a": 3.915, "c": 11.789}, "sites": [["Fe", "2g", 0, 0, 0.3319], ["Pt", "1c", 0.5, 0.5, 0], ["Pt", "2e", 0, 0.5, 0.5], ["Pt", "2h", 0.5, 0.5, 0.3384], ["Pt", "4i", 0, 0.5, 0.1771], ["Au", "1a", 0, 0, 0]], "relaxed_in": "r²SCAN", "starting_structure": "a calculated one from the Alexandria database"}, "values": {"anisotropy_constant_MJ_per_m3": -0.71, "anisotropy_energy_meV_per_magnetic_atom": -0.4, "easy_plane_at_right_angles_to": "c", "direction_is_clear_of_the_k_point_error": true, "field_that_turns_it_out_of_the_plane_T": 2.8, "spin_magnetisation_T": 0.65, "orbital_moments_μB": {"spins along c": {"Fe": 0.078, "Pt1": 0.088, "Pt2": 0.078, "Pt3": 0.072, "Pt4": 0.059, "Au": 0.005}, "spins along [110]": {"Fe": 0.074, "Pt1": 0.065, "Pt2": 0.081, "Pt3": 0.062, "Pt4": 0.07, "Au": -0.001}}}, "ground_state": {"method": "r²SCAN", "program": "dft", "energy_above_hull_meV_per_atom": 23, "magnetic_order": "ferromagnetic"}, "notes_on_the_results": {"notes": ["Spin–orbit coupling is added to the collinear state by second variation. In r²SCAN the spin moments within atomic spheres are Fe 3.57, Pt1 0.27, Pt2 0.41, Pt3 0.38, Pt4 0.33, Au 0.03 μB. The magnetic atoms are taken to be those of Fe.", "The spins lie in the plane at right angles to c. Along c they cost 0.400 meV per magnetic atom more, so K = −0.71 MJ/m³, to within about 0.13 from the k-points and how they are summed.", "In meV per magnetic atom, the energy along [110] less that along c is made of −0.348 from spin–orbit coupling in second variation with smearing, −0.023 from removing the smearing and −0.029 from the dipolar fields between the atoms (without a sample's shape). Half the change in each element's spin–orbit energy is Fe +0.036, Pt −0.242, Au −0.059. That splits what two elements cause together equally between them, and would add up to the first part if second order were exact.", "Orbital moments are means over a site's atoms, projected on orthogonalised (Löwdin) atomic orbitals, in second variation, and positive where parallel to the atom's spin.", "As a magnet it has no easy axis, and so no magnetic hardness.", "The dipolar part is summed over the spin density of the run without spin–orbit coupling. It leaves out each atom's field on itself, taking an atom to be all the points that lie nearest to it.", "In its projected form, r²SCAN sees the spin density only along the direction that is being tested, so a tilt of the spins away from that direction has no exchange field.", "The finest k-mesh has 5,400 points. The directions' energies are summed on it by tetrahedra, which have no smearing but converge more slowly with the k-mesh. The density, the spin and orbital moments and the elements' shares have a Gaussian smearing of 0.1 eV. The PAW data and the cutoff, of 627 eV, are the defaults of the DFT code."]}, "run_times": {"this_property": ["r²SCAN single point (12 atoms, 200 k-points, spin-polarised): 24 s on 4 vCPUs (Intel Xeon).", "NumPy and SciPy, dipolar sum over the spin density: 6 s on 4 vCPUs (Intel Xeon).", "r²SCAN single point with force-theorem magnetic anisotropy, continued from the converged state, 2 runs (12 atoms, 200 k-points, spin-polarised): 3.9 min (1,600-point k-mesh for the non-self-consistent bands) and 7.3 min (5,400-point k-mesh for the non-self-consistent bands) on 4 vCPUs (Intel Xeon).", "Together these used 47 vCPU-minutes."]}}